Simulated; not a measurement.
{"formula": "GaSe2", "space_group": "P1", "property": "point defect", "of": {"defect": "interstitial H"}, "method": {"name": "r²SCAN+rVV10 supercell at one k-point, searched from several starting structures in PBEsol, corrected for its size, and set against HSE06's band edges", "program": "VASP 6.6.1, with our DFT code for the band edges and the permittivity, and pydefect 0.10.1 for the correction"}, "notes": ["Charges from +1 to −1 were calculated, in a supercell of 48 atoms whose images lie 10.6 Å apart. There, at one mean-value k-point, away from Γ, VASP relaxed twelve defect structures with PBEsol, and then, with r²SCAN+rVV10, the best at each charge that the defect held. A relaxation stops, often at its first step in the second functional, once it is predicted to gain under 4 meV more in the first or 8 meV in the second, and that gain is counted. One that runs out of steps may have up to 50 meV left. The size correction (after Kumagai and Oba) uses a static permittivity of 8.3 to 17.6 by axis.", "H₂ is taken as no richer than at 1000 K and 1 bar, and all else is at 0 K.", "Only its likeliest places were calculated, so a lower one may have been missed. Only the nearest neighbours are listed, so longer bonds may be left out."], "caution": "Some of these results are doubtful; see the notes after them.", "values": {"host_band_gap_eV": 1.6, "stable_charges": [1, 0, -1], "transition_levels": [{"charges": "+1/0", "above_valence_band_eV": 0.72, "below_conduction_band_eV": 0.88}, {"charges": "0/-1", "above_valence_band_eV": 1.14, "below_conduction_band_eV": 0.46}], "formation_energy_with_fermi_level_at_valence_band_top_eV": {"+1": 0.43, "0": 1.16, "-1": 2.3}, "formation_energy_with_fermi_level_in_mid_gap_eV": 1.16, "growth_for_these_energies": {"favours_the_defect": "most", "chemical_potentials_from_elements_at_0_K_eV": {"H": -0.71}, "in_equilibrium_with": ["H₂ gas at 1000 K and 1 bar"]}, "unpaired_electrons": {"+1": 0, "0": 1, "-1": 0}, "capture_of_a_carrier": {"charge_before": 1, "captures": "electron", "zero_phonon_line_eV": 0.88, "relaxation_energy_eV": 0.59, "mean_phonon_energy_meV": 44, "huang_rhys_factor": null, "classical_barrier_to_nonradiative_capture_eV": 0.03, "emission_peak_if_radiative_eV": null, "emission_width_at_300_K_eV": null}}, "structure": {"cell": {"a": 3.849, "b": 6.041, "c": 6.901, "alpha": 69.54, "beta": 87.06, "gamma": 81.91}, "sites": [["Ga", "1a", 0, 0, 0], ["Ga", "1a", 0.324, 0.582, 0.739], ["Se", "1a", 0.1234, 0.9949, 0.6667], ["Se", "1a", 0.4014, 0.4863, 0.4292], ["Se", "1a", 0.4973, 0.8919, 0.2387], ["Se", "1a", 0.8427, 0.4184, 0.9709]], "relaxed_in": "r²SCAN+rVV10", "starting_structure": "a calculated one from the Alexandria database"}, "ground_state": {"method": "r²SCAN+rVV10", "program": "our DFT code", "energy_above_hull_meV_per_atom": 82, "magnetic_order": "none"}, "notes_on_the_results": {"notes": ["Aligned by the mean electrostatic potential, HSE06's valence-band top lies 0.31 eV below r²SCAN+rVV10's, and its conduction-band bottom 0.25 eV above r²SCAN+rVV10's, whose gap is 1.04 eV with the supercell's settings. Unless it is said below, a deep level stays put while those edges move, so its depth changes by that edge's shift.", "At a charge of +1, it has 1 Se at 1.57 Å. At a charge of 0, with one unpaired electron and 70% of the atoms' spin on two Se, it has 1 Se at 1.52 Å. At a charge of −1, it has 1 Se at 1.50 Å.", "At a charge of +1 the defect can capture an electron from the conduction-band bottom, which frees 0.88 eV. The atoms then move, by 5.0 amu^½ Å in mass-weighted distance, and give 0.59 eV to phonons, so the emission peaks at 0.28 eV. Of that relaxation, 0.06 eV is the correction for the cell's size, mostly for the ions' polarisation beyond it. The motion and its forces are only those within the cell. By the forces that set off that motion, the phonons' mean energy is 44 meV, and so the Huang–Rhys factor is 13. That makes the band 0.38 eV wide at half its height in the cold, and 0.46 eV at 300 K. The two states' parabolas cross 0.03 eV up, which is the classical barrier to capture without light. Any error in HSE06's gap passes into these energies. Stiff modes rule the phonons' mean energy, and far softer ones the atoms' motion, so that Huang–Rhys factor can't be trusted. By these energies so much of what the capture frees goes to phonons that it would hardly give light, so its peak and width are only for information. In our tests in GaN, this method's emission peaks were 0.15 to 0.9 eV too low.", "H is bonded at −1 as it is at +1, so it isn't a hydride there, and the two electrons are on the host.", "The remaining notes are on the crystal's structure and ground state.", "At its size, the gap in r²SCAN+rVV10 is typically 20 to 40% too narrow, by our tests, and can be under half the real one."], "on_the_method": {"known_error": "This sort of defect wasn't checked systematically, but donors' levels deeper than 0.1 eV were 0.4 eV from measured ones on average, and anion vacancies' 0.6 eV; formation energies were 0.5 eV off for Schottky and Frenkel pairs, nearly all in halides, and a like calculation of neutral oxygen vacancies was 0.8 eV off."}}, "run_times": {"this_property": ["Our DFT code, r²SCAN single point, 2 runs (6 atoms): 13 s (72 k-points) and 30 s (280 k-points) on 4 vCPUs (AMD EPYC).", "Our DFT code, r²SCAN single point with band energies, 3 runs (6 atoms, 72 k-points): from 17 s (bands at 75 k-points) to 27 s (bands at 216 k-points) on 4 vCPUs (AMD EPYC), summing to 66 s.", "Our DFT code, HSE06 single point with band energies (6 atoms, 112 k-points, bands at 4 k-points): 2.2 min on 16 vCPUs (AMD EPYC).", "Our DFT code, r²SCAN single point with band energies (6 atoms, 144 k-points, bands at 4 k-points): 24 s on 4 vCPUs (Intel Xeon).", "Our DFT code, r²SCAN DFPT Γ-point phonons, permittivity and Born charges with their ground state (6 atoms, 160 k-points, 576-point k-mesh for the density and further k-points of its own for the field's response): 1.9 min on 16 vCPUs (AMD EPYC).", "pydefect, finite-size charge corrections, 13 runs: 2 s each on 4 vCPUs (AMD EPYC), summing to 26 s.", "Its runs, timed or not, include those on the perfect crystal, and any on an element, but not those behind its hull of competing phases."]}}